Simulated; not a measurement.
{"formula": "Rb6ICl5", "space_group": "C2/m", "property": "effective masses", "method": {"name": "r²SCAN+rVV10 without spin–orbit coupling or phonons, as the bare bands' conductivity masses, averaged over each edge's carriers at 300 K", "program": "The DFT code and BoltzTraP2 26.3.1", "known_error": "We have no test on bands as narrow as its holes', whose masses depend strongly on the functional, and whose real carriers often hop as small polarons, while in our tests the electrons' masses of 12 semiconductors were 8% off HSE06's."}, "notes": ["A carrier's mass is the harmonic mean over directions.", "The distance to the next band is the least at one k-point, among the states within 0.1 eV of the edge.", "A density-of-states mass gives the effective density of states at 300 K, and can lie under the conductivity mass where a band isn't parabolic.", "Spin–orbit coupling on its heavy atoms can change the masses markedly.", "The remaining notes are on the crystal's structure and ground state.", "The gap of a halide in r²SCAN+rVV10 is typically 25 to 35% too narrow, by our tests.", "With spin–orbit coupling a gap in r²SCAN+rVV10 is usually too narrow, so it needn't be nearer the real one than the gap without."], "structure": {"cell": {"a": 8.19, "b": 14.171, "c": 8.18, "beta": 109.61}, "sites": [["Rb", "4i", 0.2654, 0, 0.7405], ["Rb", "8j", 0.2367, 0.3236, 0.7408], ["I", "2a", 0, 0, 0], ["Cl", "2d", 0, 0.5, 0.5], ["Cl", "4g", 0, 0.3325, 0], ["Cl", "4h", 0, 0.1612, 0.5]], "relaxed_in": "r²SCAN+rVV10", "starting_structure": "a calculated one from the Alexandria database"}, "values": {"electron_mass_mₑ": 0.42, "electron_density_of_states_mass_mₑ": 0.41, "effective_density_of_conduction_states_at_300_K_per_cm3": 6.7e+18, "conduction_bottom_at": "Γ", "distance_to_the_next_conduction_band_eV": 1.71, "hole_mass_mₑ": 15, "hole_masses_by_direction_mₑ": {"at 4° from c": 10, "at 4° from the normal to the bc plane": 17, "along b": 23}, "hole_density_of_states_mass_mₑ": 11, "effective_density_of_valence_states_at_300_K_per_cm3": 9.3e+20, "valence_top_at": "Γ", "distance_to_the_next_valence_band_eV": 0.0}, "ground_state": {"method": "r²SCAN+rVV10", "program": "dft", "energy_above_hull_meV_per_atom": 19, "magnetic_order": "none"}, "run_times": {"this_property": ["r²SCAN+rVV10 single point with band energies, 5 runs (12 atoms, 3×3×3 k-mesh): from 10 s (bands at 39 k-points) to 41 s (bands at 320 k-points) on 16 vCPUs (Intel Xeon), summing to 98 s.", "BoltzTraP2, band interpolation and Boltzmann transport (12 atoms, 4 bands, 264 irreducible k-points): 3 s on 4 vCPUs (AMD EPYC).", "Together these used 26 vCPU-minutes."]}}